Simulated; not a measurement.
{"formula": "C8H13NO7", "space_group": "P-1", "property": "orbital make-up of the electronic states", "method": {"name": "r²SCAN+rVV10, with Löwdin's projections of the states", "program": "our DFT code", "known_error": "In our tests on 61 crystals, our DFT code and VASP agreed within 0.05 eV on a centre and 1 point on a share nine times in ten, but another choice of orbitals often changes a share by 10 to 60% of itself, and typically moves a centre by 0.1 eV, or by 0.3 for an early metal's d and 0.7 for a metal's p."}, "notes": ["Our DFT code projects the states on free atoms' orbitals, made orthogonal by Löwdin's method, and our own script averages over energy, so counts and shares are approximate.", "A shell's centre is the mean energy of the middle 80% of its filled states, over all its element's atoms, and its marks are the means around their 10% and 90% points. Its count includes its share of the bonds, so a formally empty shell has one too.", "What a shell has below the lowest energy that is counted, as in the 2s bands of N, O and F, is left out, so its count can be short.", "Energies are from the valence-band top, and states are counted down to −12 eV. A shell may have gaps between its marks, so its centre is a mean and needn't be a level. Weight in a distant band can pull a mark far out, and the centre too.", "The shares of the highest filled and the lowest empty state are means over any states that are degenerate with them. Those within 0.3 eV can differ, since a flatter band nearby can outweigh that state.", "The rest of the states lies in shells that aren't named, such as most elements' outer s, or in no orbital, as between the atoms.", "The remaining notes are on the crystal's structure and ground state.", "In a crystal of molecules, the gap in r²SCAN+rVV10 was typically 35 to 45% narrower than by G₀W₀ in our tests."], "structure": {"cell": {"a": 5.772, "b": 8.188, "c": 10.567, "alpha": 97.11, "beta": 105.73, "gamma": 90.84}, "sites": [["C", "2i", 0.0087, 0.2245, 0.0651], ["C", "2i", 0.1014, 0.8115, 0.5519], ["C", "2i", 0.2506, 0.3186, 0.1029], ["C", "2i", 0.2966, 0.4308, 0.2346], ["C", "2i", 0.3608, 0.1172, 0.7739], ["C", "2i", 0.3564, 0.877, 0.5929], ["C", "2i", 0.4367, 0.5179, 0.7049], ["C", "2i", 0.4623, 0.0034, 0.6847], ["H", "2i", 0.0011, 0.8529, 0.8594], ["H", "2i", 0.0144, 0.854, 0.0289], ["H", "2i", -0.0056, 0.5607, 0.1447], ["H", "2i", 0.0455, -0.0028, 0.6955], ["H", "2i", 0.1396, 0.6931, 0.9448], ["H", "2i", 0.1248, 0.6315, 0.3055], ["H", "2i", 0.2351, 0.3671, 0.3057], ["H", "2i", 0.2556, 0.6693, 0.1864], ["H", "2i", 0.2191, 0.3644, 0.5736], ["H", "2i", 0.3696, 0.3645, 0.953], ["H", "2i", 0.3472, 0.9699, 0.3016], ["H", "2i", 0.3966, 0.2331, 0.1148], ["H", "2i", 0.4685, 0.8108, 0.5384], ["O", "2i", 0.0473, 0.6926, 0.4602], ["O", "2i", 0.0525, 0.1257, 0.3927], ["O", "2i", 0.1355, 0.1027, 0.77], ["O", "2i", 0.2679, 0.4198, 0.0043], ["O", "2i", 0.2776, 0.5842, 0.7441], ["O", "2i", 0.4006, 0.3974, 0.6057], ["O", "2i", 0.4979, 0.2262, 0.8516], ["N", "2i", 0.1573, 0.5829, 0.2172]], "relaxed_in": "r²SCAN+rVV10", "starting_structure": "a measured one from the Crystallography Open Database"}, "values": {"filled_shells": {"C 2p": {"electrons_per_atom": 2.5, "centre_eV": -4.79, "lower_mark_eV": -9.0, "upper_mark_eV": -1.3}, "H 1s": {"electrons_per_atom": 0.6, "centre_eV": -5.5, "lower_mark_eV": -9.4, "upper_mark_eV": -2.0}, "O 2p": {"electrons_per_atom": 4.7, "centre_eV": -3.24, "lower_mark_eV": -7.8, "upper_mark_eV": -0.5}, "N 2p": {"electrons_per_atom": 3.9, "centre_eV": -6.9, "lower_mark_eV": -8.6, "upper_mark_eV": -3.8}}, "shares_within_0.3_eV_of_the_valence_band_top_percent": {"O 2p": 77, "C 2p": 17, "H 1s": 2, "N 2p": 1, "the rest": 3}, "shares_within_0.3_eV_of_the_conduction_band_bottom_percent": {"C 2p": 69, "O 2p": 27, "the rest": 3}, "shares_of_the_highest_filled_state_percent": {"O 2p": 75, "C 2p": 19, "N 2p": 2, "H 1s": 2, "the rest": 2}, "shares_of_the_lowest_empty_state_percent": {"C 2p": 70, "O 2p": 26, "the rest": 3}}, "ground_state": {"method": "r²SCAN+rVV10", "program": "our DFT code", "energy_above_hull_meV_per_atom": 161, "magnetic_order": "none"}, "run_times": {"this_property": ["Our DFT code, r²SCAN+rVV10 single point with density of states (58 atoms, 45 k-points, 420-point k-mesh for the density of states): 92 s on 16 vCPUs (AMD EPYC)."]}}